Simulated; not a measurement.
{"formula": "Sc5Sb3N", "space_group": "P6_3/mcm", "property": "magnetic moments under pressure", "method": {"name": "r²SCAN, from cells of slightly less and more volume with the shape and atoms relaxed, at 0 K", "program": "dft", "known_error": "In our tests of r²SCAN on three strongly magnetic metals, the net moment's fall with pressure was within 12% of the measured one in two of them, but three times too small in YFe₂, and in 29 crystals whose d ln m/d ln V was 1 or more, another meta-GGA found no magnetic order in half, and typically differed by a factor of two in the rest."}, "notes": ["The values leave out spin–orbit coupling."], "caution": "Some of these results are doubtful; see the notes after them.", "values": {"log_moment_slope_with_log_volume": null, "hydrostatic_bulk_modulus_GPa": 86.6}, "structure": {"cell": {"a": 8.375, "c": 5.917}, "sites": [["Sc", "4d", "1/3", "2/3", 0], ["Sc", "6g", 0.2098, 0, 0.25], ["Sb", "6g", 0.5995, 0, 0.25], ["N", "2b", 0, 0, 0]], "relaxed_in": "r²SCAN", "starting_structure": "a calculated one from the Alexandria database"}, "ground_state": {"method": "r²SCAN", "program": "dft", "energy_above_hull_meV_per_atom": 65, "magnetic_order": "ferromagnetic", "kind_of_order_is_decided_in_this_method": false}, "notes_on_the_results": {"notes": ["With 2% less and more volume (steps of 0.02 in ln V), and the shape and atoms relaxed, in the same magnetic order, the pressure changes by +1.81 and −1.66 GPa, which is a bulk modulus of 86.6 GPa. Each 1% of volume changes a by 0.33% and c by 0.33%.", "The integral of the spin density's size, which is 0.11 μB per atom, changes by +0.11% when squeezed and by −0.84% when stretched. Those make no single slope, as where the spin state changes. The squeezed side alone gives a d ln m/d ln V of −0.06 and the stretched side −0.42, and neither counts as a result.", "The remaining notes are on the crystal's structure and ground state.", "The magnetic order is undecided, since the lowest states are too close to rank with confidence. DFT often gives a metal weak moments that the real one lacks, so this one's may not be real."]}, "run_times": {"this_property": ["r²SCAN relaxation in a fixed cell, 5 runs (18 atoms, 324 k-points, spin-polarised): from 68 s (1 step) to 2.1 min (4 steps) on 16 vCPUs (Intel Xeon), summing to 7.8 min."]}}